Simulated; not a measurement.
{"case": "N in place of Si at the interface of C54-TiSi₂(311) on Si(111)", "method": "The results below are calculated by density functional theory, and not measured. Each follows the name of its functional. The learned potential PET-MAD relaxed 312 starting structures. From its lowest, undistorted sites and displacements of the best, r²SCAN in our DFT code (PAW, 500 eV, Gaussian smearing of 0.1 eV) relaxed 42 to 0.02 eV/Å on a shifted 3×2 k-mesh, and gave the listed sites' values on 6×4. The slab has a dipole correction. Its two ends are held, at the distance that PET-MAD's relaxation or else the clean cell gave, unless r²SCAN's stress across it was over 0.3 GPa and so reset that. HSE06, also in our DFT code, ran on the whole cell at r²SCAN's structures. Its value is its difference from r²SCAN on 3×2, added to r²SCAN's. Taking that on 2×2 instead moves the energies and shifts that are given by up to 0.01 eV. For 3 of HSE06's sites our DFT code warned that a state with a gap or unpaired electrons might lie lower, which wasn't pursued. Band edges are the bulk crystal's in the same functional, placed in the cell by the potential at its atoms. A site has spin only where a moment is given. Nothing has spin–orbit coupling.", "check_against_measurements": "This method failed its check against measurements: r²SCAN missed 14 segregation and partition energies at silicides and germanides by 0.46 eV (root mean square), against 0.28 eV for guessing zero, though nearly all of those rest on one study each and about half weren't at equilibrium. Its shifts at the lowest site missed 22 measured changes in the effective barrier, mostly at unknown densities of dopant, by 0.26 eV, against 0.29 eV for guessing no change, and had the right sign for only 11 of the 15 that were 0.1 eV or more. No measurement tested the segregation energy from the semiconductor's interior, which site is lowest, the barriers themselves, or any value in HSE06 or at the lower density.", "numerical_checks": "In 24 cases at contacts, r²SCAN single points in VASP came within 0.08 eV of our DFT code's for one segregation energy each and any shift, and a finer k-mesh moved those by up to 0.04 eV. A longer search found no lower site for that energy but for a form of Se in Si that only a dense sheet can take. A slab thinner by a fifth moved four dopants' energies at one contact by up to 0.07 eV from the semiconductor's interior and 0.13 eV from the metal's.", "limits": "This is one ordered interface at 0 K, with one dopant atom in each cell. It has no steps, dislocations, vacancies, clusters or second phases, which can dominate a real sample, and nothing tests whether so much of the dopant would dissolve.", "interface": "Calculated figures here are r²SCAN's, unless another method is named. C54-TiSi₂ (space group Fddd, with a = 8.23, b = 4.78 and c = 8.52 Å before straining) is laid with its (311) face on Si(111), and its [−1 2 1] direction along the semiconductor's [1 0 −1]. The semiconductor has r²SCAN's own lattice, and the contact is strained to fit it, by +1.2% along that direction and +4.1% across it, with a shear strain of 0.7%. That leaves it under a mean tension of 6.1 GPa, which a relaxed film lacks. That stress lowers a dopant's energy inside the contact by about 0.19 eV for each 5 Å³ that it adds, and does the opposite for one that shrinks the crystal. This orientation was picked because it fits a small cell, and needn't be the one in which a real film grows. The Si ends in a plane of 6 Si. The next plane has 8 Si and 4 Ti, and the one over it 8 Si and 4 Ti. The bonds from the semiconductor to the contact, up to 1.2 times the sum of the covalent radii, are 10 Si–Ti of 2.58 to 3.19 Å and 5 Si–Si of 2.35 to 2.54 Å. The slab has 29 Å of the semiconductor under 14 Å of the contact. The contact's far face is held on the strained crystal's sites, and is bare. Hydrogen closes every bond of the semiconductor's far face. The learned potential PET-MAD searched over where each crystal ends and how the two lie, with single atoms of Ti and Si added or removed, and r²SCAN relaxed 10 of its lowest structures. The lowest of those was taken. Short anneals with that potential then found no lower arrangement of the same atoms. The search may have missed a lower structure, and kept only abrupt ones, so any mixing or further reaction of the two crystals is left out. The structure wasn't compared with a measured one.", "definitions": "The segregation energy is that of the cell with N on the lowest site found at the interface, less that with it on the lowest found in one side's interior, both in place of Si. It is negative where the dopant prefers the interface, which reaches from about 4.6 Å under the boundary to 4.5 Å over it. The boundary is the height at which Si, below, meets C54-TiSi₂. The energies in sites count from that lowest site at the interface. Every cell is neutral and has one dopant, so in an interior too the dopants form a sheet. Its carriers can pass to the other side, 1 to 2 nm away, so that reference isn't a bulk crystal's at a set Fermi level. The shift is the doped cell's barrier for electrons less the clean cell's, from the electrostatic potential at the deep atoms of each side, so that it includes any band bending in the first 1 to 2 nm. The barrier for holes changes by as much the other way. A barrier lies between the Fermi level and a band edge of bulk Si, and is negative where the Fermi level is in that band. N was also tried in place of Ti or as an interstitial, with DFT only where the potential put that near the lowest. Sites that replace different atoms are compared at the chemical potentials that the crystals Si and TiSi₂ set.", "warnings": ["In r²SCAN the fit leaves C54-TiSi₂ under a mean tension of 6.1 GPa, which can move a misfitting dopant's energy there by tenths of an eV from a relaxed film's.", "There is no value at a lower density, so how far the results are from a lone dopant's is untested.", "Some of these results are doubtful; see the notes after them."], "dopant_density_in_1e14_per_cm2": 1.3, "segregation_energy_eV": {"from the interior of Si": {"r2SCAN": -2.16, "HSE06": null}, "from the interior of C54-TiSi₂": {"r2SCAN": -2.21, "HSE06": -2.27}}, "electron_barrier_shift_eV": {"r2SCAN": -0.05, "HSE06": -0.05}, "lowest_site_at_the_interface": {"relaxed_in": "r2SCAN", "place": "the first atomic layer of C54-TiSi₂", "sort": "in place of Si", "height_over_the_boundary_A": 0.5, "neighbours": "2 Si at 1.73 Å and 1 Ti at 2.11 Å", "replaces_atom": 150, "moved_off_that_site_A": 1.2}, "partition_energy_eV": {"inside C54-TiSi₂ less inside Si": {"r2SCAN": 0.05, "HSE06": null}}, "barriers_eV": {"r2SCAN": {"clean": {"for electrons": 0.29, "for holes": 0.49}, "doped": {"for electrons": 0.24, "for holes": 0.54}}, "HSE06": {"clean": {"for electrons": 0.42, "for holes": 0.73}, "doped": {"for electrons": 0.37, "for holes": 0.78}}}, "over_all_sorts_of_site_in_r2SCAN": {"lowest_sort": {"at the interface": "as an interstitial", "inside Si": "as an interstitial", "inside C54-TiSi₂": "as an interstitial"}, "segregation_energy_eV": {"from the interior of Si": -2.11, "from the interior of C54-TiSi₂": -0.96}, "electron_barrier_shift_eV": -0.03}, "sites": [{"relaxed_in": "r2SCAN", "place": "the interior of Si", "sort": "in place of Si", "height_over_the_boundary_A": -14.7, "neighbours": "3 Si at 1.83 to 1.84 Å", "replaces_atom": 52, "moved_off_that_site_A": 0.6, "moment_muB": {"r2SCAN": 1.0}, "counts_as_the_interface": false, "energy_eV": {"r2SCAN": 2.16, "HSE06": null}}, {"relaxed_in": "r2SCAN", "place": "the interior of Si", "sort": "as an interstitial", "height_over_the_boundary_A": -13.1, "neighbours": "3 Si at 1.72 to 1.76 Å", "largest_move_of_another_atom_A": 0.7, "moment_muB": {"r2SCAN": 1.0}, "counts_as_the_interface": false, "energy_eV": {"r2SCAN": 1.97}}, {"relaxed_in": "r2SCAN", "place": "the sixth atomic layer of Si", "sort": "in place of Si", "height_over_the_boundary_A": -8.4, "neighbours": "3 Si at 1.83 Å", "replaces_atom": 56, "moved_off_that_site_A": 0.6, "moment_muB": {"r2SCAN": 0.6}, "counts_as_the_interface": false, "energy_eV": {"r2SCAN": 2.09}}, {"relaxed_in": "r2SCAN", "place": "the third atomic layer of Si", "sort": "in place of Si", "height_over_the_boundary_A": -4.3, "neighbours": "3 Si at 1.80 to 1.83 Å", "replaces_atom": 104, "moved_off_that_site_A": 0.6, "moment_muB": {"r2SCAN": 0.9}, "counts_as_the_interface": true, "energy_eV": {"r2SCAN": 1.57, "HSE06": null}, "electron_barrier_shift_eV": {"r2SCAN": -0.02, "HSE06": null}}, {"relaxed_in": "r2SCAN", "place": "the second atomic layer of Si", "sort": "in place of Si", "height_over_the_boundary_A": -2.3, "neighbours": "3 Si at 1.78 to 1.83 Å", "replaces_atom": 117, "moved_off_that_site_A": 0.8, "largest_move_of_another_atom_A": 0.6, "counts_as_the_interface": true, "energy_eV": {"r2SCAN": 0.19}, "electron_barrier_shift_eV": {"r2SCAN": 0.08}}, {"relaxed_in": "r2SCAN", "place": "the second atomic layer of Si", "sort": "in place of Si", "height_over_the_boundary_A": -2.3, "neighbours": "3 Si at 1.75 to 1.81 Å", "replaces_atom": 113, "moved_off_that_site_A": 0.7, "largest_move_of_another_atom_A": 0.9, "counts_as_the_interface": true, "energy_eV": {"r2SCAN": 0.62}, "electron_barrier_shift_eV": {"r2SCAN": 0.0}}, {"relaxed_in": "r2SCAN", "place": "the second atomic layer of Si", "sort": "in place of Si", "height_over_the_boundary_A": -2.3, "neighbours": "3 Si at 1.78 to 1.79 Å", "replaces_atom": 113, "moved_off_that_site_A": 0.7, "largest_move_of_another_atom_A": 1.2, "counts_as_the_interface": true, "energy_eV": {"r2SCAN": 0.47}, "electron_barrier_shift_eV": {"r2SCAN": 0.09}}, {"relaxed_in": "r2SCAN", "place": "the first atomic layer of Si", "sort": "in place of Si", "height_over_the_boundary_A": -1.3, "neighbours": "2 Si at 1.74 to 1.75 Å and 1 Ti at 2.01 Å", "replaces_atom": 106, "moved_off_that_site_A": 1.1, "counts_as_the_interface": true, "energy_eV": {"r2SCAN": 0.8}, "electron_barrier_shift_eV": {"r2SCAN": 0.13}}, {"relaxed_in": "r2SCAN", "place": "the interface", "sort": "as an interstitial", "height_over_the_boundary_A": -0.6, "neighbours": "3 Si at 1.76 to 1.80 Å and 1 Ti at 2.36 Å", "counts_as_the_interface": true, "energy_eV": {"r2SCAN": -0.14, "HSE06": -0.45}, "electron_barrier_shift_eV": {"r2SCAN": -0.03, "HSE06": -0.03}}, {"relaxed_in": "r2SCAN", "place": "the first atomic layer of C54-TiSi₂", "sort": "in place of Si", "height_over_the_boundary_A": 0.5, "neighbours": "2 Si at 1.73 Å and 1 Ti at 2.11 Å", "replaces_atom": 150, "moved_off_that_site_A": 1.2, "counts_as_the_interface": true, "energy_eV": {"r2SCAN": 0.0, "HSE06": 0.0}, "electron_barrier_shift_eV": {"r2SCAN": -0.05, "HSE06": -0.05}}, {"relaxed_in": "r2SCAN", "place": "the interior of C54-TiSi₂", "sort": "in place of Si", "height_over_the_boundary_A": 8.1, "neighbours": "1 Si at 1.77 Å and 3 Ti at 1.91 to 2.19 Å", "replaces_atom": 190, "moved_off_that_site_A": 1.4, "counts_as_the_interface": false, "energy_eV": {"r2SCAN": 2.21, "HSE06": 2.27}}, {"relaxed_in": "r2SCAN", "place": "the interior of C54-TiSi₂", "sort": "in place of Si", "height_over_the_boundary_A": 9.9, "neighbours": "1 Si at 1.76 Å and 3 Ti at 1.88 to 2.34 Å", "replaces_atom": 197, "moved_off_that_site_A": 1.4, "counts_as_the_interface": false, "energy_eV": {"r2SCAN": 2.31}}, {"relaxed_in": "r2SCAN", "place": "the interior of C54-TiSi₂", "sort": "as an interstitial", "height_over_the_boundary_A": 10.9, "neighbours": "2 Si at 1.75 Å and 3 Ti at 1.92 to 2.40 Å", "counts_as_the_interface": false, "energy_eV": {"r2SCAN": 0.81}}], "change_in_an_electrons_potential_energy": {"about": "In r²SCAN, with the dopant on that lowest site: the median over the other atoms in slices of 4 Å, against the deep atoms of Si.", "height_over_the_boundary_A": [-30, -27, -23, -18, -14, -10, -6, -1, 2, 6, 9, 14], "eV": [0.0, 0.0, 0.0, 0.0, 0.0, 0.0, 0.01, 0.05, 0.06, 0.05, 0.05, 0.05]}, "why_null": ["For HSE06's segregation energy from Si, HSE06's partition energy, an energy in sites and a shift in sites: a run gave no sound result."], "structures": {"about": "Cartesian positions in Å, both relaxed in r²SCAN. The doped one has the lowest site at the interface, and began from PET-MAD's relaxed structure. Atoms count from 1.", "cell": [[-7.6993, 0.0, 0.0], [1.9248, -10.0016, 0.0], [0.0, 0.0, 59.6042]], "boundary_z": 38.16, "held_atoms": [1, 2, 8, 9, 15, 16, 22, 23, 29, 30, 36, 37, 43, 44, 45, 46, 47, 48, 181, 182, 183, 184, 185, 186, 205, 206, 207, 208, 209, 210], "clean": ["Si -0.005 -6.665 7.995", "Si -5.780 -5.554 8.754", "Si -5.777 -5.553 11.109", "Si -3.852 -4.442 11.896", "Si -3.850 -4.442 14.253", "Si -1.925 -3.331 15.039", "Si -1.923 -3.331 17.396", "Si -1.930 -3.331 7.995", "Si -0.005 -2.219 8.755", "Si -0.002 -2.219 11.110", "Si -5.777 -1.108 11.897", "Si -5.774 -1.108 14.254", "Si -1.925 -9.999 15.041", "Si -1.922 -9.998 17.399", "Si -3.855 -6.665 7.995", "Si -1.930 -5.553 8.755", "Si -1.927 -5.553 11.110", "Si -0.002 -4.443 11.897", "Si 0.000 -4.442 14.254", "Si -5.774 -3.331 15.040", "Si -5.772 -3.331 17.397", "Si -5.780 -3.331 7.995", "Si -3.855 -2.220 8.755", "Si -3.852 -2.219 11.110", "Si -1.927 -1.108 11.897", "Si -1.925 -1.108 14.254", "Si 1.925 -9.999 15.040", "Si 1.927 -9.998 17.398", "Si 1.920 -9.999 7.996", "Si -3.855 -8.887 8.755", "Si -3.852 -8.887 11.110", "Si -1.927 -7.776 11.897", "Si -1.925 -7.776 14.254", "Si 0.000 -6.665 15.041", "Si 0.003 -6.665 17.399", "Si -1.930 -9.999 7.996", "Si -0.005 -8.887 8.755", "Si -0.002 -8.887 11.110", "Si -5.777 -7.776 11.897", "Si -5.775 -7.776 14.254", "Si -3.849 -6.665 15.040", "Si -3.847 -6.664 17.398", "H -0.006 -6.665 6.500", "H -1.930 -3.330 6.500", "H -3.855 -6.665 6.500", "H -5.780 -3.330 6.500", "H 1.920 -9.999 6.501", "H -1.930 -9.998 6.501", "Si 0.002 -2.221 18.182", "Si 0.005 -2.221 20.539", "Si -5.770 -1.110 21.323", "Si -5.767 -1.110 23.679", "Si -1.918 -10.000 24.461", "Si -3.841 0.002 26.814", "Si 0.009 -8.898 27.601", "Si 0.013 -8.905 29.954", "Si -5.770 -7.782 30.723", "Si 0.003 -8.887 18.186", "Si 0.005 -8.887 20.544", "Si -5.769 -7.776 21.330", "Si -5.766 -7.776 23.689", "Si -3.843 -6.662 24.479", "Si -3.843 -6.660 26.840", "Si -1.912 -5.556 27.627", "Si -1.909 -5.555 29.989", "Si 0.002 -4.428 30.797", "Si -3.847 -2.221 18.183", "Si -3.844 -2.221 20.540", "Si -1.919 -1.110 21.326", "Si -1.917 -1.111 23.683", "Si 0.009 0.000 24.467", "Si -7.688 -0.001 26.822", "Si -3.839 -8.890 27.604", "Si -3.837 -8.890 29.958", "Si -1.905 -7.797 30.741", "Si -3.847 -8.887 18.184", "Si -3.845 -8.887 20.542", "Si -1.921 -7.775 21.329", "Si -1.920 -7.774 23.686", "Si 0.007 -6.666 24.473", "Si 0.008 -6.667 26.831", "Si -5.773 -5.549 27.622", "Si -5.778 -5.544 29.981", "Si -3.842 -4.434 30.739", "Si -5.771 -5.554 18.186", "Si -5.769 -5.553 20.544", "Si -3.844 -4.442 21.332", "Si -3.841 -4.440 23.691", "Si -1.914 -3.332 24.478", "Si -1.910 -3.331 26.839", "Si 0.013 -2.216 27.630", "Si 0.019 -2.213 29.995", "Si -5.746 -1.100 30.770", "Si -1.922 -5.553 18.185", "Si -1.920 -5.552 20.543", "Si 0.005 -4.442 21.329", "Si 0.008 -4.442 23.688", "Si -5.767 -3.329 24.475", "Si -5.765 -3.327 26.835", "Si -3.836 -2.214 27.612", "Si -3.829 -2.212 29.968", "Si -1.910 -1.112 30.788", "Si -5.774 -7.790 33.065", "Si -3.840 -6.678 33.782", "Si -3.822 -6.613 36.098", "Si -1.895 -5.645 37.032", "Si -0.009 -4.413 33.170", "Si -5.750 -3.319 33.932", "Si -5.720 -3.273 36.301", "Si -3.899 -2.225 37.466", "Si -1.898 -7.793 33.095", "Si 0.013 -6.664 33.854", "Si 0.045 -6.677 36.198", "Si -5.753 -5.545 36.970", "Si -3.858 -4.438 33.085", "Si -1.975 -3.354 33.979", "Si -1.959 -3.311 36.371", "Si 0.027 -2.187 37.013", "Si -5.744 -1.105 33.135", "Si -3.814 -0.003 33.952", "Si -3.743 -0.004 36.336", "Si 0.174 -8.879 37.071", "Si -1.901 -1.131 33.165", "Si -5.744 -9.991 33.901", "Si -5.620 -9.974 36.257", "Si -3.748 -8.755 37.034", "Ti -0.585 -0.309 39.518", "Ti -2.727 -4.400 39.128", "Si -2.671 -1.862 39.653", "Si -5.151 -3.692 39.618", "Si -0.505 -2.902 39.192", "Si -5.870 -1.144 39.292", "Ti -2.636 -8.344 41.699", "Ti -6.647 -2.582 41.297", "Si -4.844 -9.995 41.819", "Si -1.324 -1.669 41.788", "Si -4.409 -0.908 41.263", "Si -0.223 -9.242 41.332", "Ti 1.183 -6.410 44.045", "Ti -2.875 -0.623 43.548", "Si -1.046 -8.055 44.082", "Si -3.338 -9.756 44.017", "Si 1.277 -8.969 43.523", "Si -4.125 -7.315 43.566", "Ti 0.369 -5.284 39.558", "Ti -1.804 -9.588 38.938", "Si -1.866 -6.865 39.484", "Si -4.200 -8.688 39.406", "Si 0.282 -7.881 39.244", "Si -4.886 -6.035 39.141", "Ti -3.541 -3.333 41.757", "Ti -5.676 -7.571 41.178", "Si -5.774 -5.000 41.865", "Si -0.390 -6.683 41.729", "Si -3.433 -5.894 41.279", "Si -1.154 -4.240 41.383", "Ti 0.225 -1.395 44.049", "Ti -1.895 -5.629 43.549", "Si -2.006 -3.050 44.100", "Si -4.299 -4.763 44.017", "Si 0.313 -3.971 43.532", "Si -5.082 -2.299 43.587", "Ti -2.744 -4.474 46.310", "Ti -4.871 -8.693 45.804", "Si -4.969 -6.126 46.361", "Si 0.439 -7.808 46.278", "Si -2.665 -7.044 45.759", "Si -0.352 -5.357 45.844", "Ti -6.671 -2.546 48.572", "Ti -1.094 -6.762 48.063", "Si -1.200 -4.192 48.609", "Si -3.480 -5.863 48.547", "Si -6.568 -5.115 48.041", "Si -4.277 -3.416 48.095", "Ti -2.899 -0.589 50.856", "Ti -5.016 -4.821 50.359", "Si -5.063 -2.253 50.893", "Si 0.284 -3.974 50.809", "Si -2.791 -3.169 50.309", "Si -0.483 -1.494 50.405", "Ti -4.902 -8.685 53.062", "Ti -1.255 -2.908 52.556", "Si -1.350 -0.335 53.104", "Si -3.643 -2.025 53.033", "Si -6.732 -1.256 52.513", "Si -2.514 -9.568 52.584", "Ti -1.781 -9.472 46.307", "Ti -5.828 -3.692 45.814", "Si -5.926 -1.121 46.362", "Si -0.515 -2.813 46.288", "Si -3.613 -2.041 45.768", "Si -1.316 -0.356 45.839", "Ti -5.710 -7.545 48.574", "Ti -2.056 -1.761 48.064", "Si -0.240 -9.191 48.608", "Si -4.445 -0.860 48.547", "Si -7.531 -0.113 48.039", "Si -3.319 -8.417 48.092", "Ti -1.937 -5.592 50.855", "Ti -4.053 -9.821 50.362", "Si -4.098 -7.254 50.894", "Si 1.243 -8.979 50.807", "Si -1.828 -8.170 50.308", "Si 0.481 -6.492 50.409", "Ti -5.864 -3.684 53.062", "Ti -0.293 -7.909 52.556", "Si -0.388 -5.336 53.104", "Si -2.681 -7.026 53.033", "Si -5.769 -6.257 52.513", "Si -3.476 -4.567 52.584"], "doped": ["Si -0.005 -6.665 7.982", "Si -5.780 -5.554 8.741", "Si -5.759 -5.530 11.097", "Si -3.832 -4.416 11.886", "Si -3.815 -4.397 14.244", "Si -1.888 -3.283 15.031", "Si -1.871 -3.264 17.390", "Si -1.930 -3.331 7.982", "Si -0.005 -2.219 8.742", "Si 0.016 -2.196 11.098", "Si -5.756 -1.082 11.886", "Si -5.740 -1.063 14.244", "Si -1.888 -9.951 15.032", "Si -1.871 -9.931 17.391", "Si -3.855 -6.665 7.982", "Si -1.930 -5.553 8.742", "Si -1.909 -5.529 11.098", "Si 0.018 -4.416 11.886", "Si 0.035 -4.397 14.244", "Si -5.737 -3.283 15.032", "Si -5.720 -3.264 17.391", "Si -5.780 -3.331 7.982", "Si -3.855 -2.220 8.742", "Si -3.834 -2.196 11.098", "Si -1.907 -1.082 11.886", "Si -1.890 -1.063 14.244", "Si 1.962 -9.951 15.032", "Si 1.979 -9.931 17.390", "Si 1.920 -9.999 7.983", "Si -3.855 -8.887 8.742", "Si -3.834 -8.863 11.098", "Si -1.907 -7.750 11.886", "Si -1.890 -7.731 14.244", "Si 0.037 -6.617 15.032", "Si 0.054 -6.597 17.391", "Si -1.930 -9.999 7.983", "Si -0.005 -8.887 8.742", "Si 0.016 -8.863 11.098", "Si -5.757 -7.750 11.886", "Si -5.740 -7.731 14.244", "Si -3.813 -6.617 15.032", "Si -3.796 -6.597 17.391", "H -0.006 -6.665 6.487", "H -1.930 -3.330 6.487", "H -3.855 -6.665 6.487", "H -5.780 -3.330 6.487", "H 1.920 -9.999 6.488", "H -1.930 -9.998 6.488", "Si 0.056 -2.150 18.177", "Si 0.073 -2.131 20.536", "Si -5.699 -1.017 21.322", "Si -5.682 -0.998 23.681", "Si -1.830 -9.885 24.465", "Si -3.739 0.136 26.821", "Si 0.113 -8.758 27.610", "Si 0.131 -8.744 29.967", "Si -5.649 -7.623 30.747", "Si 0.057 -8.818 18.179", "Si 0.074 -8.798 20.538", "Si -5.698 -7.685 21.325", "Si -5.681 -7.666 23.685", "Si -3.755 -6.549 24.472", "Si -3.738 -6.527 26.831", "Si -1.807 -5.421 27.622", "Si -1.788 -5.402 29.983", "Si 0.128 -4.282 30.787", "Si -3.793 -2.150 18.178", "Si -3.776 -2.130 20.536", "Si -1.848 -1.017 21.325", "Si -1.831 -0.998 23.684", "Si 0.097 0.115 24.472", "Si -7.584 0.135 26.831", "Si -3.732 -8.747 27.612", "Si -3.713 -8.721 29.969", "Si -1.776 -7.627 30.771", "Si -3.793 -8.818 18.178", "Si -3.776 -8.798 20.536", "Si -1.850 -7.684 21.324", "Si -1.833 -7.664 23.682", "Si 0.095 -6.553 24.470", "Si 0.112 -6.535 26.828", "Si -5.666 -5.417 27.619", "Si -5.654 -5.397 29.978", "Si -3.718 -4.286 30.744", "Si -5.718 -5.484 18.179", "Si -5.701 -5.464 20.538", "Si -3.774 -4.350 21.326", "Si -3.757 -4.329 23.685", "Si -1.828 -3.218 24.473", "Si -1.810 -3.200 26.833", "Si 0.113 -2.083 27.628", "Si 0.129 -2.062 29.992", "Si -5.633 -0.937 30.746", "Si -1.869 -5.483 18.178", "Si -1.852 -5.464 20.537", "Si 0.076 -4.351 21.325", "Si 0.093 -4.332 23.684", "Si -5.681 -3.216 24.474", "Si -5.665 -3.196 26.834", "Si -3.733 -2.083 27.612", "Si -3.715 -2.063 29.968", "Si -1.797 -0.954 30.783", "Si -5.635 -7.614 33.099", "Si -3.704 -6.502 33.840", "Si -3.630 -6.465 36.170", "Si -1.702 -5.448 37.055", "Si 0.140 -4.251 33.156", "Si -5.610 -3.119 33.873", "Si -5.552 -3.046 36.214", "Si -3.679 -2.016 37.293", "Si -1.748 -7.593 33.138", "Si 0.180 -6.475 33.938", "Si 0.273 -6.473 36.320", "Si -5.477 -5.258 36.989", "Si -3.711 -4.271 33.093", "Si -1.811 -3.174 33.945", "Si -1.764 -3.144 36.321", "Si 0.209 -2.031 37.093", "Si -5.623 -0.912 33.097", "Si -3.700 0.181 33.932", "Si -3.666 0.209 36.305", "Si 0.256 -8.741 37.056", "Si -1.778 -0.950 33.155", "Si -5.620 -9.827 33.908", "Si -5.525 -9.825 36.268", "Si -3.679 -8.601 37.126", "Ti -0.595 -0.323 39.533", "Ti -2.764 -4.425 39.114", "Si -2.710 -1.874 39.598", "Si -5.154 -3.572 39.641", "Si -0.549 -2.923 39.215", "Si -5.905 -1.193 39.203", "Ti -2.670 -8.366 41.693", "Ti -6.690 -2.613 41.300", "Si -4.873 -10.045 41.831", "Si -1.353 -1.699 41.774", "Si -4.441 -0.931 41.239", "Si -0.258 -9.257 41.323", "Ti 1.158 -6.452 44.040", "Ti -2.902 -0.661 43.544", "Si -1.075 -8.089 44.075", "Si -3.360 -9.784 44.021", "Si 1.246 -9.015 43.517", "Si -4.149 -7.345 43.565", "Ti 0.463 -5.262 39.562", "Ti -1.756 -9.554 38.950", "Si -1.842 -6.868 39.506", "Si -4.173 -8.772 39.482", "Si 0.352 -7.849 39.272", "N -5.329 -5.018 38.699", "Ti -3.554 -3.381 41.715", "Ti -5.703 -7.643 41.260", "Si -5.809 -5.065 41.846", "Si -0.420 -6.727 41.730", "Si -3.520 -5.943 41.229", "Si -1.177 -4.286 41.357", "Ti 0.199 -1.438 44.045", "Ti -1.941 -5.661 43.519", "Si -2.026 -3.089 44.094", "Si -4.337 -4.801 43.996", "Si 0.292 -4.014 43.535", "Si -5.099 -2.338 43.575", "Ti -2.758 -4.503 46.306", "Ti -4.892 -8.721 45.803", "Si -4.980 -6.152 46.350", "Si 0.417 -7.844 46.276", "Si -2.677 -7.072 45.756", "Si -0.373 -5.395 45.836", "Ti -6.684 -2.569 48.566", "Ti -1.105 -6.782 48.063", "Si -1.209 -4.211 48.608", "Si -3.493 -5.880 48.544", "Si -6.581 -5.138 48.029", "Si -4.291 -3.440 48.090", "Ti -2.905 -0.602 50.856", "Ti -5.023 -4.832 50.359", "Si -5.066 -2.263 50.897", "Si 0.276 -3.986 50.808", "Si -2.800 -3.181 50.305", "Si -0.485 -1.506 50.405", "Ti -4.902 -8.685 53.062", "Ti -1.255 -2.908 52.556", "Si -1.350 -0.335 53.104", "Si -3.643 -2.025 53.033", "Si -6.732 -1.256 52.513", "Si -2.514 -9.568 52.584", "Ti -1.796 -9.503 46.304", "Ti -5.842 -3.722 45.804", "Si -5.943 -1.149 46.354", "Si -0.534 -2.845 46.280", "Si -3.636 -2.074 45.759", "Si -1.333 -0.392 45.837", "Ti -5.722 -7.568 48.564", "Ti -2.070 -1.785 48.062", "Si -0.252 -9.214 48.608", "Si -4.458 -0.881 48.545", "Si -7.543 -0.136 48.035", "Si -3.329 -8.437 48.086", "Ti -1.945 -5.606 50.853", "Ti -4.059 -9.832 50.358", "Si -4.106 -7.265 50.891", "Si 1.237 -8.991 50.809", "Si -1.837 -8.184 50.305", "Si 0.478 -6.505 50.406", "Ti -5.864 -3.684 53.062", "Ti -0.293 -7.909 52.556", "Si -0.388 -5.336 53.104", "Si -2.681 -7.026 53.033", "Si -5.769 -6.257 52.513", "Si -3.476 -4.567 52.584"]}, "notes_on_the_results": {"warnings": ["At the interface r²SCAN puts N 0.14 eV lower as an interstitial, so the main values aren't those of its lowest site.", "Inside Si, r²SCAN puts N 0.20 eV lower as an interstitial, so the main value from there isn't counted from its lowest site.", "Inside C54-TiSi₂, r²SCAN puts N 1.40 eV lower as an interstitial, so the main value from there isn't counted from its lowest site."]}, "run_times": ["r²SCAN relaxation in our DFT code, 57 runs (210 to 211 atoms): 191 to 753 s each on 16 vCPUs (AMD EPYC).", "search of the dopant's sites with the learned potential PET-MAD (210 atoms): 1,261 s on 16 vCPUs (AMD EPYC).", "r²SCAN single point in our DFT code, 28 runs (2 to 211 atoms): 3 to 1,057 s each on 16 vCPUs (AMD EPYC).", "run in our DFT code that needed a larger machine, 6 runs (210 to 211 atoms): 449 to 828 s each on 32 vCPUs (AMD EPYC).", "r²SCAN single point in our DFT code (210 atoms): 4,416 s on 60 vCPUs (Intel Xeon).", "r²SCAN single point in our DFT code, 3 runs (210 to 211 atoms): 531 to 1,786 s each on 60 vCPUs (Intel Xeon).", "run in our DFT code that needed a larger machine (210 atoms): 536 s on 16 vCPUs (AMD EPYC).", "r²SCAN relaxation in our DFT code (210 atoms): 413 s on 32 vCPUs (AMD EPYC).", "HSE06 single point in our DFT code, 8 runs (210 to 211 atoms): 178 to 308 s each on 32 vCPUs (AMD EPYC).", "run in our DFT code that needed a larger machine, 6 runs (210 atoms): 444 to 1,031 s each on 60 vCPUs (Intel Xeon).", "HSE06 single point in our DFT code, 3 runs (210 atoms): 676 to 1,414 s each on 60 vCPUs (Intel Xeon).", "HSE06 single point in our DFT code (2 atoms): 7 s on 16 vCPUs (AMD EPYC).", "r²SCAN band edges of a bulk crystal in our DFT code, 2 runs (2 atoms): 5 s each on 16 vCPUs (AMD EPYC).", "HSE06 band edges of a bulk crystal in our DFT code (2 atoms): 7 s on 16 vCPUs (AMD EPYC)."]}